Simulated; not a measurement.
{"formula": "MgZn7Se8", "space_group": "F-43m", "property": "a dopant's or impurity's charge states, levels and formation energy", "of": {"defect": "B on Mg's site"}, "series": ["Guests on Mg's site in MgZn7Se8 (F-43m)", "B on Mg's site in different crystals"], "results": {"r²SCAN": {"method": {"name": "r²SCAN supercell at one k-point, searched from several starting structures in PBEsol, corrected for its size, and set against HSE06's band edges, with the energies of the states that are stable or nearly so from a larger supercell of 128 atoms", "program": "VASP 6.6.1 for the supercells and the alignment of the band edges, and our DFT code for the host's permittivities, gap in HSE06 and competing phases, with our own scripts for the search, the relaxations and the size correction", "known_error": "As it's run here, 16 levels of single donors were 0.12 eV from measured ones on average, or 39% of their mean depth. It gave no value for 4 more, which may be the harder ones. The tests of the method as it's run here weren't blind: the calculation, and our rules for which values count, were refined after results on those cases had been seen, though nothing was fitted to them. With earlier builds and no larger supercell, a blind test missed our pass mark on 20 donors, whose depths were 0.15 eV from measured ones on average (75% of the mean depth). Formation energies were checked only for 8 interstitial 3d metals in Si, and were 0.43 eV (16%) from measured ones on average, and mostly too low.", "formation_energies": "They are VASP's, all shifted by under 0.01 eV, which is our DFT code's difference from it on single points at a charge of +1, each with its own elements. That is because VASP's PAW files here are lighter."}, "values": {"host_band_gap_in_HSE06_eV": 2.5, "stable_charges": [1, 0], "transition_levels": [{"charges": "+1/0", "rests_on": "a hydrogen-like model with r²SCAN's band mass", "above_valence_band_eV": 2.47, "below_conduction_band_eV": 0.02, "kind": "shallow donor"}], "formation_energy_with_fermi_level_at_valence_band_top_eV": {"+1": -0.2, "0": 2.27, "-1": 5.02}, "formation_energy_with_fermi_level_in_mid_gap_eV": 1.04, "growth_for_these_energies": {"favours_the_defect": "most", "chemical_potentials_from_elements_at_0_K_eV": {"B": -0.17, "Mg": -2.64}, "in_equilibrium_with": ["the phases into which the crystal would decompose, in its place", "solid BSe from our own calculations", "solid MgSe from the Materials Project"]}}, "bader_charges": {"method": "Bader's partition of r²SCAN's density in our DFT code, on VASP's structures and spins, in units of e. They are usually much smaller than formal charges.", "by_the_cell's_charge": {"+1": {"guest": 0.79, "atom_that_it_replaces": 1.64, "nearest_neighbours": [{"element": "Se", "count": 4, "mean_charge": -0.73, "in_the_perfect_crystal": -1.04}]}}}, "second_code": {"method": "Our DFT code repeated the stable states in r²SCAN as single points on VASP's structures and spins, with its own PAW files and its own energies of the elements. It then searched each for a lower electronic state, with the spin free and the atoms held. The structures, the band edges, any change in a larger supercell and any hydrogen-like estimate are taken from the first calculation, so those aren't checked.", "formation_energy_from_the_elements_in_mid_gap": {"VASP_eV": 3.51, "dft_eV": 3.52, "difference_as_percent": 0.1}, "search_by_charge": {"+1": "It found no state more than 0.05 eV lower."}}}, "HSE06": {"method": {"name": "HSE06 supercell at one k-point, with the atoms relaxed from where r²SCAN left them after a search in PBEsol, and corrected for its size, with r²SCAN's changes of energy in a larger supercell of 128 atoms", "program": "Our DFT code, after the semilocal runs in VASP 6.6.1, with our own scripts for the search, the relaxations and the size correction", "known_error": "As it's run here, 19 levels of single donors were 0.10 eV from measured ones on average, or 32% of their mean depth. It gave no value for 1 more, which may be the harder ones. The tests of the method as it's run here weren't blind: the calculation, and our rules for which values count, were refined after results on those cases had been seen, though nothing was fitted to them. With an earlier build of VASP, no larger supercell and the atoms held, a blind test missed our pass mark on 20 donors, whose depths were 0.13 eV from measured ones on average (59% of the mean depth)."}, "values": {"host_band_gap_eV": 2.5, "stable_charges": [1, 0], "transition_levels": [{"charges": "+1/0", "rests_on": "a hydrogen-like model with r²SCAN's band mass", "above_valence_band_eV": 2.47, "below_conduction_band_eV": 0.02, "kind": "shallow donor"}]}}, "DD-RSH-CAM": {"method": {"name": "DD-RSH-CAM supercell at one k-point, with the atoms relaxed from where r²SCAN left them after a search in PBEsol, and corrected for its size, with r²SCAN's changes of energy in a larger supercell of 128 atoms", "program": "Our DFT code, after the semilocal runs in VASP 6.6.1, with our own scripts for the search, the relaxations and the size correction", "known_error": "As it's run here, 20 levels of single donors were 0.15 eV from measured ones on average, or 50% of their mean depth, and mostly too deep. The tests of the method as it's run here weren't blind: the calculation, and our rules for which values count, were refined after results on those cases had been seen, though nothing was fitted to them. With an earlier build of VASP, no larger supercell and the atoms held, a blind test missed our pass mark on 17 donors, whose depths were 0.19 eV from measured ones on average (79% of the mean depth)."}, "values": {"host_band_gap_eV": 3.2, "stable_charges": [1, -1], "further_charges_may_be_stable": true, "transition_levels": [{"charges": "+1/-1", "above_valence_band_eV": 3.17, "below_conduction_band_eV": 0.03}]}}}, "agreement": "The functionals r²SCAN, HSE06 and DD-RSH-CAM agree that this defect can turn positive (a donor level), but not on whether it can also turn negative (an acceptor level): in r²SCAN and HSE06 it is stable at a charge of +1 and 0; in DD-RSH-CAM at +1 and −1. A level counts here however deep it is, and needn't dope the crystal. Further charges may be stable in DD-RSH-CAM. The one level that can be compared is (+1/0): r²SCAN and HSE06 make it shallow by the same hydrogen-like model, and differ by under 1% of the gap. These results aren't independent: the hybrids start from r²SCAN's structures and spins, or from each other's, and try no other charge, and r²SCAN takes HSE06's band edges.", "formation_energy_from_the_elements_in_mid_gap": {"about": "The guest comes from its element at 0 K, and any atom that it replaces returns to its own, so no compound limits their chemical potentials. The Fermi level is in the middle of HSE06's gap, and each method has its own lowest charge there. The elements have r²SCAN's structures and magnetic orders in each method, but for weak moments and moves worth under 0.05 eV, and any change that r²SCAN found in a larger supercell is added in each. Unless it's noted otherwise, the r²SCAN and rev-vdW-DF2 values are VASP's, shifted by our DFT code's difference from it on single points in r²SCAN. The HSE06 value comes from the same code and supercells as its levels, with no dispersion forces. The rev-vdW-DF2 value comes from single points in VASP on r²SCAN's structures and spins, at each charge within 0.5 eV of the lowest in r²SCAN. HSE06's and rev-vdW-DF2's formation energies haven't been checked against measurements.", "r²SCAN": {"program": "VASP, shifted towards our DFT code", "charge": 1, "energy_eV": 3.52}, "HSE06": {"program": "our DFT code", "charge": 1, "energy_eV": 3.28, "by_charge_with_fermi_level_at_valence_band_top_eV": {"+1": 2.03}}, "rev-vdW-DF2": {"program": "VASP, shifted towards our DFT code", "charge": 1, "energy_eV": 3.06}, "agreement": {"on_the_sign": "they agree", "spread_eV": 0.46, "spread_as_percent_of_the_mean_size": 14}}, "explaining_quantities": {"about": "These are for the first supercell, and the charges that came out stable, except those whose energy is only an estimate. Each functional relaxes from the last one's structure, and stops once it's predicted to gain under 8 meV more (16 in r²SCAN, after its first step), so distances may be a few hundredths of an Å off its own minimum, or still the last one's. One k-point can split bonds that should be equal, by as much as 6% for a soft centre in a narrow gap, and so a splitting of that size doesn't show a real distortion. A guest's move off its site may be false too. Orbitals are Kohn–Sham ones at the supercell's one k-point, which misses the band edges, and count from that functional's own valence-band top with no correction for the cell's charge, so they aren't transition levels. The nearest atoms needn't all be bonded.", "host_band_edges_on_r²SCAN's_structure_with_the_mean_potentials_aligned": {"r²SCAN": {"valence_band_top_eV": 0.0, "conduction_band_bottom_eV": 1.95}, "HSE06": {"valence_band_top_eV": -0.34, "conduction_band_bottom_eV": 2.15}}, "host_static_permittivity_in_r²SCAN_principal_values": [9.2, 9.2, 9.2], "r²SCAN": {"moments_and_shares": "within VASP's atomic spheres", "nearest_atoms_of_the_replaced_atom_Å": {"Se": [2.52, 2.52, 2.52, 2.52]}, "by_charge": {"+1": {"nearest_atoms_Å": {"Se": [2.13, 2.13, 2.13, 2.13]}, "guest_off_its_site_Å": 0.01, "largest_move_of_a_host_atom_Å": 0.4, "the_cell's_moment_μB": 0, "highest_filled_orbital": {"eV": -0.13, "percent_on_the_guest": 0}, "lowest_empty_orbital": {"eV": 2.69, "percent_on_the_guest": 5}}}}, "HSE06": {"moments_and_shares": "Hirshfeld's and Voronoi's, in our DFT code", "nearest_atoms_of_the_replaced_atom_Å": {"Se": [2.52, 2.52, 2.52, 2.52]}, "by_charge": {"+1": {"nearest_atoms_Å": {"Se": [2.12, 2.12, 2.12, 2.12]}, "guest_off_its_site_Å": 0.0, "largest_move_of_a_host_atom_Å": 0.41, "the_cell's_moment_μB": 0, "highest_filled_orbital": {"eV": -0.16, "percent_on_the_guest": 0}, "lowest_empty_orbital": {"eV": 3.25, "percent_on_the_guest": 3}}}}, "DD-RSH-CAM": {"moments_and_shares": "Hirshfeld's and Voronoi's, in our DFT code", "nearest_atoms_of_the_replaced_atom_Å": {"Se": [2.51, 2.51, 2.51, 2.51]}, "by_charge": {"+1": {"nearest_atoms_Å": {"Se": [2.11, 2.11, 2.11, 2.11]}, "guest_off_its_site_Å": 0.0, "largest_move_of_a_host_atom_Å": 0.4, "the_cell's_moment_μB": 0, "highest_filled_orbital": {"eV": -0.15, "percent_on_the_guest": 0}, "lowest_empty_orbital": {"eV": 3.92, "percent_on_the_guest": 4}}, "-1": {"nearest_atoms_Å": {"Se": [2.05, 2.16, 2.16], "Zn": [2.08]}, "guest_off_its_site_Å": 1.26, "largest_move_of_a_host_atom_Å": 1.1, "the_cell's_moment_μB": 0, "highest_filled_orbital": {"eV": 1.22, "percent_on_the_guest": 21}, "lowest_empty_orbital": {"eV": 4.08, "percent_on_the_guest": 3}}}}}, "structure": {"host": {"relaxed_in": "r²SCAN", "relaxed_by": "our DFT code", "cell": {"a": 11.404}, "sites": [["Mg", "4a", 0, 0, 0], ["Zn", "4b", 0.5, 0.5, 0.5], ["Zn", "24g", 0.0001, 0.25, 0.25], ["Se", "16e", 0.128, 0.128, 0.128], ["Se", "16e", 0.6251, 0.6251, 0.6251]], "starting_structure": "an ordered model of a disordered alloy, made by putting other elements into a structure from the Materials Project or the Crystallography Open Database and relaxing it with the learned potential PET-OMat"}, "defect_in_r²SCAN": {"supercell_vectors_Å": [[0.0, 11.404, 0.0], [-11.404, 0.0, 0.0], [0.0, 0.0, 11.404]], "the_16_nearest_atoms_from_the_guest_by_charge_Å": {"+1": [["Se", -1.23, -1.23, 1.23], ["Se", 1.23, 1.23, 1.23], ["Se", -1.24, 1.23, -1.23], ["Se", 1.23, -1.24, -1.23], ["Zn", 2.79, 0.03, -2.79], ["Zn", 0.03, 2.79, -2.8], ["Zn", 2.8, 2.79, -0.04], ["Zn", -0.05, 2.79, 2.81], ["Zn", -2.8, -0.05, -2.8], ["Zn", 2.8, -0.05, 2.8], ["Zn", -2.81, 2.79, 0.05], ["Zn", -0.05, -2.81, -2.8], ["Zn", 2.8, -2.81, 0.05], ["Zn", -2.8, -2.81, -0.04], ["Zn", 0.04, -2.81, 2.8], ["Zn", -2.81, 0.04, 2.8]]}}}, "notes": {"on all the methods": ["Charges from +1 to −1 were calculated, in a supercell of 64 atoms whose images lie 11.4 Å apart. There, at one mean-value k-point, away from Γ, VASP relaxed 45 defect structures with PBEsol, and then, with r²SCAN, the best at each charge that the defect held. A relaxation stops, often at its first step in the second functional, once it is predicted to gain under 4 meV more in the first or 8 meV in the second (16 after its first step), and that gain is counted. One that runs out of steps may have up to 50 meV left. The size correction (after Kumagai and Oba) uses a static permittivity of 9.2. Of the structures in PBEsol, 28 began from random distortions, at charges of +1, 0 and −1, and 23 of these came to no usable end. Where PBEsol left other forms near the best there, the lowest few were relaxed in r²SCAN too. Last, five in PBEsol began from the best structure of a nearby charge. That stage found no clearly lower state that is counted.", "Only the nearest neighbours are listed, so longer bonds may be left out.", "Every value leaves out spin–orbit coupling, which in r²SCAN narrows the host's gap by 0.12 eV (6%).", "The host was relaxed with its symmetry kept. On a coarser k-mesh that both codes took, VASP's gap with the supercell's PAW files differs from our DFT code's in HSE06 by −0.019 eV (−0.7%), and in DD-RSH-CAM by −0.023 eV (−0.7%).", "DD-RSH-CAM's share of exact exchange comes from the electronic permittivity in r²SCAN, and wasn't made self-consistent. Fitted to the screening in the random-phase approximation on r²SCAN's bands, its inverse range is 1.22 Å⁻¹.", "The search can still miss a lower structure. In 91 settled defects of a random sample, twelve further random starting structures at each charge that they held lowered the least energy at some Fermi level by over 0.1 eV in 11, in r²SCAN's first supercell. The median of those falls was 0.4 eV (17% of the gap), and the largest 1.9 eV. Counting unstable charges too, 27 of 424 states fell by over 0.1 eV. This record's values include no such further random structures.", "To scale any error here, 0.1 eV is 4% of this crystal's gap in HSE06. The tests and other runs of ours that the methods' notes cite mostly used earlier builds of the programs."], "on r²SCAN": ["Aligned by the mean electrostatic potential, HSE06's valence-band top lies 0.34 eV below r²SCAN's, and its conduction-band bottom 0.20 eV above r²SCAN's, whose gap is 1.95 eV with the supercell's settings. Unless it is said below, a deep level stays put while those edges move, so its depth changes by that edge's shift.", "With r²SCAN, VASP also relaxed the states that are stable or nearly so in a larger supercell, of 128 atoms whose images lie 16.1 Å apart, and corrected them likewise. That changed their energies by +0.07 eV at +1 and +0.13 eV at −1. The results include those changes, while the structures are the first cell's. Any other charge takes the change of the nearest one that was repeated. Counting from the valence-band top, the first cell alone gave (+1/0) shallow, about 0.024 eV from the conduction-band bottom by a hydrogen-like model.", "The level (+1/0) is shallow: no deeper state of its electron was found by a search that began in PBEsol, and a hydrogen-like model with a calculated band mass of 0.14 free-electron masses binds it by roughly 0.024 eV. No negative state was found to be stable in the gap (though the crossing (+1/−1) lies only 0.11 eV inside the conduction band).", "At a charge of +1, it has 4 Se at 2.13 Å, where Mg had 4 Se at 2.53 Å.", "At a charge of −1 it or the atoms near it can rearrange, but the best such structure that was found misses being stable by 0.25 eV where it comes nearest: it has 1 Zn at 2.05 Å and 3 Se at 2.06 to 2.18 Å, where Mg had 4 Se at 2.53 Å (of which 1 Se is now 3.75 Å away), and lies 1.3 Å off the site, and one Zn atom has moved 1.2 Å towards the defect's site.", "These energies put the crystal 8 meV per atom above its competing phases of other formulas, which is within the functional's error, so it is taken as level with them, which narrows the chemical potentials' range or fixes them.", "With the Fermi level less than 0.20 eV above the valence-band top its energy is below zero, so it would form until it had pushed the Fermi level back.", "HSE06 often makes so wide a gap too narrow, by a few tenths of an eV or, in the widest, by over 2 eV, so levels may lie further from one edge or both than is given, and one just inside the true gap may be missed. The edges' error also passes into the formation energies of charged states, and of those with a shallow or localised carrier.", "The chemical potentials rest on energies at 0 K in r²SCAN, by our DFT code, of the elements, the host and any competing phases, each relaxed within its symmetry and searched for lower magnetic states in small cells. Those phases were picked from lists of known and predicted crystals by earlier calculations and learned potentials' estimates, so one may have been missed. Unmeasured cells that seem to be only the host with a little of the guest weren't counted.", "The formation energy depends only on the difference between the two chemical potentials, and other pairs may give the same.", "The potentials depend on a compound of which our lists have no measured structure. If it isn't really so stable, the defect would usually cost less."], "on HSE06": ["Our DFT code then relaxed the perfect cell and four of the defect's structures in HSE06, on the same lattice. The perfect cell's atoms hardly moved. The valence-band top and the gap of 2.50 eV are HSE06's by our DFT code for the crystal's own cell, whose atoms were relaxed likewise, but on a k-mesh and with its symmetry kept. That hardly changed the gap.", "At each structure's end our DFT code searched for a lower electronic state, with the net spin free. The atoms were held in that search, so it can miss a state that is lower only once they have moved. For the states that count it found none more than 0.03 eV lower.", "With r²SCAN, VASP also relaxed the states that are stable or nearly so in a larger supercell, of 128 atoms whose images lie 16.1 Å apart, and corrected them likewise. That changed their energies by +0.07 eV at +1 and +0.13 eV at −1. HSE06 wasn't run in that cell, and its energies at those charges are given the same changes. Any other charge takes the change of the nearest one that was repeated.", "As the Fermi level rises through the gap, the defect's charge goes from +1 to 0. (+1/0) is shallow: no deeper state of its electron was found, and a hydrogen-like model with a calculated band mass of 0.14 free-electron masses binds it by roughly 0.024 eV. No negative state was found to be stable in the gap (though the crossing (+1/−1) lies only 0.23 eV inside the conduction band).", "Counting from the valence-band top, the study from r²SCAN's energies, in the same gap, has (+1/0) shallow, about 0.024 eV from the conduction-band bottom by a hydrogen-like model.", "At a charge of +1, it has 4 Se at 2.12 Å, where Mg had 4 Se at 2.53 Å.", "At a charge of −1 it can rearrange, but the best such structure that was found misses being stable by 0.48 eV where it comes nearest: it has 3 Se at 2.05 to 2.17 Å and 1 Zn at 2.06 Å, where Mg had 4 Se at 2.53 Å (of which 1 Se is now 3.68 Å away), and lies 1.3 Å off the site, and one Zn atom has moved 1.1 Å towards the defect's site.", "The defect's own relaxation in HSE06 gained 0.01 eV at +1, 0.02 eV at 0 and 0.02 eV at −1.", "These further numbers aren't settled. Another state at a charge of 0 isn't counted, since some of the charge is in a band. If it is counted, then by HSE06's own states, at +1, 0 and −1, (+1/0) lies 0.56 eV inside the conduction band. The energy of so spread an electron depends on the cell. At its one k-point, the perfect crystal's lowest empty level lies 0.86 eV above the conduction-band bottom, and the electron gains up to 0.09 eV by exchange with itself.", "A shallow level's depth isn't the hybrid's own, since the model takes the mass and permittivity that the study in r²SCAN used. HSE06 often makes so wide a gap too narrow, by a few tenths of an eV or, in the widest, by over 2 eV, so levels may lie further from one edge or both than is given, and one just inside the true gap may be missed."], "on DD-RSH-CAM": ["Our DFT code then relaxed the perfect cell and four of the defect's structures in DD-RSH-CAM, on the same lattice. The perfect cell's atoms moved by up to 0.01 Å, which gained 0.01 eV, and the defect's structures were given the same moves beforehand. The valence-band top and the gap of 3.20 eV are DD-RSH-CAM's by our DFT code for the crystal's own cell, whose atoms were relaxed likewise, but on a k-mesh and with its symmetry kept. That hardly changed the gap. DD-RSH-CAM's share of exact exchange falls from 100% at short range to 16% at long range, which is the inverse of the crystal's electronic permittivity, and is half way between at 0.4 Å.", "At each structure's end our DFT code searched for a lower electronic state, with the net spin free. The atoms were held in that search, so it can miss a state that is lower only once they have moved. For the states that count it found none more than 0.03 eV lower.", "With r²SCAN, VASP also relaxed the states that are stable or nearly so in a larger supercell, of 128 atoms whose images lie 16.1 Å apart, and corrected them likewise. That changed their energies by +0.07 eV at +1 and +0.13 eV at −1. DD-RSH-CAM wasn't run in that cell, and its energies at those charges are given the same changes. Any other charge takes the change of the nearest one that was repeated.", "As the Fermi level rises through the gap, the defect's charge goes from +1 to −1. (+1/−1) lies 3.17 eV above the valence-band top and 0.03 eV below the conduction-band bottom. It takes more than one electron at once, but there the charge 0 lies 0.01 eV higher by a hydrogen-like estimate, so near that a negative U isn't shown.", "Counting from the valence-band top, the study from r²SCAN's energies, in HSE06's gap of 2.5 eV, has (+1/0) shallow, about 0.024 eV from the conduction-band bottom by a hydrogen-like model.", "At a charge of +1, it has 4 Se at 2.11 Å, where Mg had 4 Se at 2.52 Å. At a charge of −1, it has 3 Se at 2.05 to 2.16 Å and 1 Zn at 2.08 Å, where Mg had 4 Se at 2.52 Å (of which 1 Se is now 3.68 Å away), and lies 1.3 Å off the site, and one Zn atom has moved 1.1 Å towards the defect's site.", "The defect's own relaxation in DD-RSH-CAM gained 0.01 eV at +1, 0.02 eV at 0 and 0.05 eV at −1.", "A charge of 0 came out stable in r²SCAN, and here its energy is only an estimate, so the level that skips it may be false.", "The level (+1/−1) lies so near the conduction-band bottom that the charge −1 may not be stable."]}, "run_times": ["HSE06 single point, with a search for lower states, in our DFT code (64 atoms): 236 s on 8 vCPUs (AMD EPYC).", "HSE06 relaxation, with a search for lower states, in our DFT code, 5 runs (64 atoms): 92 to 1,507 s each on 8 vCPUs (AMD EPYC, Intel Xeon).", "HSE06 band edges of the host in our DFT code (16 atoms): 20 s on 16 vCPUs (AMD EPYC).", "HSE06 relaxation of the host's own cell in our DFT code (16 atoms): 105 s on 8 vCPUs (Intel Xeon).", "HSE06 band edges of the host in our DFT code (16 atoms): 64 s on 8 vCPUs (AMD EPYC).", "DD-RSH-CAM single point, with a search for lower states, in our DFT code (64 atoms): 449 s on 8 vCPUs (Intel Xeon).", "DD-RSH-CAM relaxation, with a search for lower states, in our DFT code, 5 runs (64 atoms): 292 to 668 s each on 8 vCPUs (AMD EPYC, Intel Xeon).", "DD-RSH-CAM band edges of the host in our DFT code (16 atoms): 48 s on 16 vCPUs (AMD EPYC).", "DD-RSH-CAM relaxation of the host's own cell in our DFT code (16 atoms): 224 s on 8 vCPUs (Intel Xeon).", "DD-RSH-CAM band edges of the host in our DFT code (16 atoms): 260 s on 8 vCPUs (Intel Xeon).", "HSE06 single point of a reference in our DFT code, 2 runs (2 to 12 atoms): 17 to 18 s each on 8 vCPUs (AMD EPYC).", "r²SCAN single point, with a search for lower states, in our DFT code, 2 runs (64 atoms): 77 to 78 s each on 8 vCPUs (AMD EPYC).", "r²SCAN single point of a reference in our DFT code, 2 runs (2 to 12 atoms): 3 to 4 s each on 8 vCPUs (AMD EPYC)."]}